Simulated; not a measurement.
{"formula": "MnSn2O6", "space_group": "P4_2/mnm", "property": "band gap and magnetic moments under pressure", "method": {"name": "r²SCAN+U (U = 1.7 eV on Mn), from cells of slightly less and more volume with the shape and atoms relaxed, at 0 K", "program": "dft", "known_error": "In our tests of r²SCAN on nine mostly stiff crystals without moments, the gap's dE/d ln V was on average 1.0 eV from the measured one and its dE/dP 7 meV per GPa, though a soft crystal's error per GPa can be many times that, and those tests say nothing of a magnet's slopes."}, "notes": ["The slopes leave out spin–orbit coupling, which can change them.", "The remaining notes are on the crystal's structure and ground state.", "In our tests on oxides, the gap in r²SCAN with a U missed measured ones by 0.5 eV on average, and was about as often too wide as too narrow.", "r²SCAN+U can choose the wrong magnetic order, or give one to a crystal that really has none."], "structure": {"cell": {"a": 4.641, "c": 9.306}, "sites": [["Mn", "2a", 0, 0, 0], ["Sn", "4e", 0, 0, 0.3339], ["O", "4f", 0.2928, 0.2928, 0], ["O", "8j", 0.3123, 0.3123, 0.3425]], "relaxed_in": "r²SCAN+U (U = 1.7 eV on Mn)", "starting_structure": "a calculated one from the Alexandria database"}, "values": {"gap_slope_with_pressure_meV_per_GPa": 39.9, "gap_slope_with_log_volume_eV": -8.51, "least_direct_gap_slope_with_log_volume_eV": -8.53, "log_moment_slope_with_log_volume": 0.57, "hydrostatic_bulk_modulus_GPa": 213}, "ground_state": {"method": "r²SCAN+U", "program": "dft", "energy_above_hull_meV_per_atom": 40, "band_gap_eV": 1.32, "band_gap_with_spin_orbit_eV": 1.32, "magnetic_order": "ferromagnetic"}, "notes_on_the_results": {"notes": ["With 2% less and more volume (steps of 0.02 in ln V), and the shape and atoms relaxed, in the same magnetic order, the pressure changes by +4.49 and −4.05 GPa, which is a bulk modulus of 213 GPa. Each 1% of volume changes a by 0.39% and c by 0.21%.", "The r²SCAN+U gap changes by +172 meV when squeezed and by −168 meV when stretched, so dE/d ln V is −8.51 eV and dE/dP is 39.9 meV per GPa.", "The least direct gap changes by +171 meV when squeezed and by −170 meV when stretched, so its dE/d ln V is −8.53 eV and its dE/dP is 40.0 meV per GPa.", "The integral of the spin density's size, which is 0.39 μB per atom, changes by −1.09% when squeezed and by +1.21% when stretched, so d ln m/d ln V is 0.57. The net moment doesn't change."]}, "run_times": {"this_property": ["r²SCAN+U relaxation in a fixed cell, 5 runs (18 atoms, 192 k-points, spin-polarised): from 13 s (1 step) to 17 s (3 steps) on 16 vCPUs (AMD EPYC), summing to 75 s.", "r²SCAN+U single point with band energies, 3 runs (18 atoms, 192 k-points, bands at 31 k-points, spin-polarised): 10 to 19 s each on 16 vCPUs (AMD EPYC), summing to 41 s.", "Together these used 31 vCPU-minutes."]}}